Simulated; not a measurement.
{"formula": "La6AgSn", "space_group": "I4/mmm", "property": "plasma frequency and Fermi velocity", "method": {"name": "r²SCAN", "program": "The DFT code and BoltzTraP2 26.3.1", "known_error": "In our tests on 28 metals, its plasma frequencies missed the measured ones by 13% in the median and were mostly too high, most of all in the magnets Fe and FeSn, at 1.7 and 2.6 times the measured."}, "notes": ["BoltzTraP2 interpolated the bands from 525 irreducible k-points. The sums over the Fermi surface are at 300 K, without spin–orbit coupling. The plasma frequency is Drude's, unscreened. All electrons are taken to have one mean free path λ, which isn't calculated. Correlations that make electrons heavier are left out."], "values": {"plasma_frequency_eV": 2.5, "rms_fermi_velocity_1e5_m_per_s": 3.34, "resistivity_times_mean_free_path_1e-16_ohm_m2": 28.0, "lowest_plasma_frequency_eV": 2.29, "highest_plasma_frequency_eV": 2.6, "resistivity_times_mean_free_path_along_best_axis_1e-16_ohm_m2": 25.5, "resistivity_times_mean_free_path_along_worst_axis_1e-16_ohm_m2": 34.7}, "structure": {"cell": {"a": 5.7, "c": 16.062}, "sites": [["La", "4e", 0, 0, 0.275], ["La", "8g", 0, 0.5, 0.11], ["Ag", "2a", 0, 0, 0], ["Sn", "2b", 0, 0, 0.5]], "relaxed_in": "r²SCAN", "starting_structure": "a calculated one from the Alexandria database"}, "ground_state": {"method": "r²SCAN", "program": "dft", "energy_above_hull_meV_per_atom": 60, "magnetic_order": "none"}, "notes_on_the_results": {"notes": ["The plasma frequency is 2.60 eV in the ab plane and 2.29 along c, with a root mean square of 2.50. On their own k-mesh, these sums have 0.70 states per eV and atom at the Fermi level.", "The resistivity times λ is 25.5 × 10⁻¹⁶ Ω m² in the ab plane and 34.7 along c, with a harmonic mean of 28.0."]}, "run_times": {"this_property": ["r²SCAN single point with band energies, 2 runs (8 atoms, 200 k-points): 16 s (bands at 34 k-points) and 29 s (bands at 87 k-points) on 4 vCPUs (AMD EPYC).", "r²SCAN single point with band energies, 5 runs (8 atoms, 200 k-points): from 15 s (bands at 187 k-points) to 22 s (bands at 320 k-points) on 16 vCPUs (AMD EPYC), summing to 95 s.", "BoltzTraP2, band interpolation and Boltzmann transport, 4 runs (8 atoms): from 3 s (8 bands, 34 irreducible k-points) to 7 s (9 bands, 525 irreducible k-points) on 4 vCPUs (AMD EPYC), summing to 18 s.", "Together these used 30 vCPU-minutes."]}}